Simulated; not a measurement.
{"film": "CoAl", "face": "CoAl(110)", "precursor": "CoCp2", "co_reactants": ["Al(N(CH3)2)3", "H2"], "abbreviations": {"CpH": "cyclopentadiene, C5H6", "Cp": "cyclopentadienyl, C5H5"}, "about": "A calculated cycle of thermal atomic layer deposition (ALD), in growth on one face of the film itself, so it says nothing of nucleation on another material. Its values are calculated, and use a measurement only where they say so. The precursor and the process may never have been tried, and volatility wasn't calculated. * marks an adsorbed species, (g) a gas and (s) a solid. Formulas show which atoms are joined, and no multiple bonds.", "caveat": "In rev-vdW-DF2's tests of this slab with Cl, CO and an adatom, a finer k-mesh than the energies' moved an energy of adsorption by up to 0.02 eV (0.8%), a wider cell (where the site was the same) by 0.006 eV (0.3%), and more held layers by 0.04 eV (1.9%), where the percentages are of those energies' mean size. The clean slab has no moment in rev-vdW-DF2, but r²SCAN+rVV10 has a magnetic state that is 41 meV an atom lower, which isn't used.", "series": ["Thermal ALD on CoAl(110) with Al(N(CH3)2)3 and then H2, in which the metal's precursor changes", "Thermal ALD on CoAl(110) from CoCp2, in which the co-reactant changes", "Thermal ALD from CoCp2 and Al(N(CH3)2)3 and then H2, in which the film or its face changes"], "conditions": "CoCp2 at 10 Pa for 2 s, then Al(N(CH3)2)3 at 100 Pa for 10 s, then H2 at 100 Pa for 10 s, each followed by 5 s in vacuum. Single Al(N(CH3)2)3 units are in equilibrium with larger molecules, which are taken to land as such units with no barrier.", "method": {"slab": "The slab was cut from the crystal at rev-vdW-DF2's lattice (a = 2.839 Å), and is 6.2 Å thick, with its lowest 50% of atoms held and Al and Co outermost. It's the face that NiAl and RhAl have lowest in rev-vdW-DF2, and its surface energy is 5% above that of CoAl's own lowest, (210), at the middle of the film's range of chemical potentials.", "dft": "Plane-wave PAW DFT in our DFT code. Each adsorbed fragment and each step was calculated alone on a slab about 11 to 14 Å wide. Learned potentials proposed poses and paths, and rev-vdW-DF2 gave the structures and the adsorbates' harmonic vibrations. r²SCAN+rVV10, optB88-vdW and RPBE are single points on those. optB88-vdW is close kin to rev-vdW-DF2, so their agreement shows little. RPBE has no dispersion, and can leave a molecule unbound on those structures, which acts as a false barrier to its landing, so its kinetics means little for bulky precursors. r²SCAN+rVV10 would make this slab a magnet, so for states with a moment it ran without spin, and rev-vdW-DF2's change with spin was added. ", "network": "The steps were listed by rule: the loss of each ligand, the scissions of small fragments, chosen transfers of H and of ligands, and the ways to volatile products. A step outside that list may be faster. A metal complex or silane that any of our cycles doses is taken only in the pose in which it lands, even where a step makes it on the face. Some have a form that is lower by 0.2 to about 2 eV, so such a step can be far too slow. A larger ligand breaks down only by the one or two routes that a rough search with the learned potential PET-MAD found easiest, and takes H in one order. That choice matters: for one Ru precursor, adding other cycles' carbon fragments cut the growth 7 to 600 times, and the precursor's own deposition thousands of times. The co-reactant by itself runs on all this cycle's steps, which depend on the precursor's ligands, so its own deposit, and whether growth counts as self-limited, can differ greatly between cycles on one face.", "rates": "Harmonic transition-state theory, on the adsorbates' own modes less a saddle's lowest, with those under 50 cm⁻¹ raised to that, and ideal gases with their full entropy. There's no tunnelling, and equivalent paths count once. Diffusion and a molecule's landing in its adsorbed state are assumed to have no barrier. An atom joins or leaves a solid, with no barrier, as a bare adatom. On a flat face a lone one usually lies well above the solid, so the last ligand may leave more easily at a real step or island. A metal atom can also do so with one of the face's O, as at a kink, and in a further run with one halogen. Either can give etching, which may or may not be real. Where DFT's layers of a compound film's own elements, or of Al or Zn, gather into islands, atoms also pass straight between those and the solids, which can speed etching as well as growth, though a step's values are a lone adatom's. Other atoms first have to leave theirs.", "simulation": "Our own mean-field rate equations, with 15 sites a nm² and nothing fitted to measurements, ran from the clean face for up to 100 cycles. Residues can go on building up for thousands, so even a growth that isn't marked as still changing may later fall, or stop. By-products never return, one with a metal, Si or B but no C or H leaves no faster than its vapour pressure in that functional allows (where it isn't also a reactant, and the calculated solids and 100 Pa of O2 can make it up; RPBE's is often many powers of ten above the others', and can give false etching), and the face keeps its structure. In a cycle, residues stay on top and block the face, and a solid that their chemical potentials favour is only noted. The precursor was also run by itself, on the steps that all its cycles on this face share, and once more with its metal's carbides, nitrides, oxides and phosphides free to grow and one atomic layer of the film within reach. Any carbon of its own can also become graphite, with no barrier, in a third such run, and in no other. In those three its own O, and its N except on a nitride, are crowded as its other fragments are. No other solid has a surface of its own, so the model can miss the growth of an oxide that ends a real window. The cycles ended sooner only where they repeated exactly, or were very slow to integrate. Any others are marked as still changing if their deposit varied by over 5% plus 0.005 atoms a nm² in the last 30, unless they swing. A swing's mean can depend on the time steps. The metal and each calculated compound of the film's two elements can grow, with no barrier to nucleation or to mixing, though a bare metal atom reaches a compound only through its pure solid, and one atomic layer of the earlier film can react in each cycle, or in the whole of a reactant's run by itself. Many windows rest on that depth. Bare foreign adatoms that are under 1e-20 a site name no solid, unless the face also holds islands of them, or bare carbon chains.", "crowding": "A fragment's binding weakens as in DFT's layers of it, or of one with the same two or more atoms other than H, and steeply beyond the densest, which a small cell can make too sharp for a large ligand. Any other, and NH3, is raised by the layer's spreading pressure times its van der Waals footprint, and if it's volatile by at most its binding. Any attraction in DFT's layers is left out, unless single atoms gather into islands. A gas with a calculated vapour pressure counts as volatile above 1e-4 Pa, a sharp switch that can itself start or stop the growth. Only this cycle's own layers lend their curves, so another cycle on this face may crowd the same fragment differently. A molecule that may lie on top of the layer takes almost no room, so one that evaporates slowly can pile up past a layer. A metal complex's saddle is raised as its reactants are, and any other by the mean of its two sides. There are no hydrogen bonds between unlike species, so NH3 and H2O are hindered too much. In 5678 of our rev-vdW-DF2 calculations of a fragment or a saddle in a layer of another, made after this rule was chosen, the mean rise was 0.52 eV, and 0.80 eV by this rule, whose mean error was 0.50 eV (77% of the rises' mean size). 40% of those layers were of O, CO, Cl or F, and 75% on pure metals. A full layer can jam, since a step's products need their whole size in it, which can give a false lack of growth. Growth can be very sensitive to those sizes: making one residue 7% smaller cut one cycle's a hundredfold, and giving fragments that differ only in H their own sizes, in place of one, moved some onsets by over 200 K, in several functionals alike. The model also assumes that H crowds only H, that bare metal atoms crowd only each other, that a co-reactant's own O, N, halogen, Si, B, Al or Zn species crowd only each other (but for O beside a halide or oxide precursor), and that all the rest crowd each other. In DFT's layers those groups do crowd each other. The assumption stands in for a real layer's defects and for reactions on top of it, so the groups' amounts can add up to more than a real face holds. One further run has a single group. Where a layer was calculated in two cells, and its lone fragment binds more strongly in the wider one than in the narrower, that gain is left out, as is any smaller repulsion."}, "checks_against_measurements": ["This model missed our pass mark against published processes (70% of each outcome right, and temperatures within 50 K, better than guessing their median and 75% in order). So did an earlier version, whose cases guided its changes. It ran at its own doses, on flat faces, and is fitted to no case, but wasn't built blind to any. Growth counted, self-limited or not, at any temperature that the paper tried, unless one foreign solid stayed favoured. The figures are rev-vdW-DF2's. Its new cases are too few for a pass. Of 6 processes that grew the metal, it grew it in 3, but all of those are just old cases with one more dose. In 6 that grew an oxide or a nitride, it grew no metal, but nothing else either. For 7 precursors, its temperatures of decomposition were a mean 219 K from the published ones (42% of the absolute temperature; +162 K with its sign), or 120 K (23%; +40 K) if their carbon can become graphite, against 85 K for guessing their median. Many of the published ones are only upper bounds, and one is disputed. On the old cases, which are no test of the changes, it grew the metal in 19 of the 24 that did (RPBE in 4, and rev-vdW-DF2 in 2 if every adsorbate crowds every other), and wrongly in 3 of the 11 that didn't. It was off by 78 K (16%; +58 K) in 18 lowest reported temperatures of growth, against 47 K for guessing, and by 267 K (50%; +255 K) in 8 of decomposition, or 126 K (24%; +37 K) with graphite, against 86 K. Temperatures outside 50 to 650 °C count as those ends, and without graphite 9 of the 15 precursors didn't decompose below 650 °C. Most of the processes that grew the metal burn the ligands of Ru, Rh or Ir, and none confirms the model's growth from a chloride, or of a silicide or an aluminide.", "Against the tabulated enthalpies of 26 whole reactions of 12 precursors (halides, carbonyls and RuO₄), for each molecule of precursor, the mean absolute error was 1.57 eV (47% of the mean size) in rev-vdW-DF2, 1.59 (47%) in r²SCAN+rVV10, 1.94 (57%) in optB88-vdW and 1.76 (52%) in RPBE. Every one was too far uphill in every method, so the methods' spread doesn't show this error. VASP repeated three of them in all but RPBE, and was a further 0.05 to 0.36 eV uphill (2% to 13% of the error). In rev-vdW-DF2, 93 differences between them of over 0.3 eV (5.1 on average) were 15% off, and 95% had the right sign. So rev-vdW-DF2 missed our pass mark (0.5 eV and 15%). For 3 that burn two precursors' ligands, the mean absolute error was 5.53 eV (8.9% of the mean size) in rev-vdW-DF2, 4.46 (7.1%) in r²SCAN+rVV10, 5.67 (9.1%) in optB88-vdW and 4.88 (7.8%) in RPBE. So rev-vdW-DF2 missed our pass mark (the same).", "Against 15 barriers of small molecules on Ru, Rh, Ir and NiAl, derived from measurements (three are those of functionals that match molecular beams, one of them RPBE), the mean absolute error was 0.41 eV (46% of the mean size) in rev-vdW-DF2, 0.50 (55%) in r²SCAN+rVV10, 0.35 (39%) in optB88-vdW and 0.16 (18%) in RPBE. On average rev-vdW-DF2 put the 7 from the gas 0.56 eV (77%) too low, the 5 splittings on the surface 0.29 eV (31%) too low and the 3 recombinations 0.28 eV (22%) too high. In rev-vdW-DF2, 29 differences between them of over 0.2 eV (0.87 on average) were 58% off, and 86% had the right sign. So rev-vdW-DF2 missed our pass mark (0.2 eV and 25%, with differences under 50% off and 85% right in sign). RPBE met it. Trends between faces are barely tested. No measured case had a halogen, a precursor or a large ligand, or was on Mo or a silicide.", "Against 9 binding energies of H, O and small molecules on Ru, Rh and Ir, derived from measurements, the mean absolute error was 0.33 eV (29% of the mean size) in rev-vdW-DF2, 0.49 (43%) in r²SCAN+rVV10, 0.33 (29%) in optB88-vdW and 0.29 (25%) in RPBE. In rev-vdW-DF2, all of them were too strong. RPBE's error is mostly that of NH₃ and two alkanes, which it binds too weakly or not at all. In rev-vdW-DF2, 7 differences between them of over 0.2 eV (0.61 on average) were 25% off, and 100% had the right sign. So rev-vdW-DF2 missed our pass mark (0.2 eV and 25%, with differences under 50% off and 85% right in sign). Trends between faces are barely tested. No measured case had a halogen, a precursor or a large ligand, or was on Mo or a compound."], "this_network": {"fragments": 81, "steps": {"with a saddle": 116, "with an estimated top": 2}, "layers": 16}, "how_steps_are_given": "Each functional's list is the reaction energy and the barrier (electronic, in eV), and log10 of the rate constant per second at 200, 300 and 400 °C. All are for the bare face, and count from reactants that lie apart, so crowding changes them. A rate is the constant times each reactant's coverage, and a landing's is for one site at its dose's pressure. The bonds and the prefactor are rev-vdW-DF2's, and the prefactor goes with the electronic barrier at 300 °C. The lists of fastest steps rank only scissions, chosen transfers and desorption, and not additions or most other reverse steps, which may be faster.", "cycle": {"simulation": "rev-vdW-DF2's at 375 °C", "outcome": "self-limited growth, off the film's composition, with solid C favoured; a dose converts or removes nearly all of the main solid within reach, so the amounts may depend on that assumed depth", "its last cycle's balance for each Co atom, to two figures, without traces but with side reactions, which an endless supply of gas can make huge": "CoCp2(g) + 0.83 [Al(N(CH3)2)3]2(g) + 0.41 Al(N(CH3)2)3(g) → 0.33 Co2Al5(s) + 0.011 Co2Al9(s) + 0.32 CoAl(s) + 1.6 CH3CHCH2(g) + 2.4 CH3NCH2(g) + 3.6 C2H4(g) + 3.8 HCN(g) + 0.1 H2(g) + 1.8 CH4(g)", "route": "One closed route along that cycle's net flows, for one unit of Co2Al5. Others run beside it, so its net reaction needn't be the balance.", "net": {"reaction": "2 CoCp2(g) + 5/2 [Al(N(CH3)2)3]2(g) + 5/2 H2(g) → Co2Al5(s) + 15 CH3NCH2(g) + 10 C2H4(g)", "electronic energy, and free energy at 200, 300 and 400 °C with each gas at 1 bar, in eV": {"rev-vdW-DF2": [22.05, 5.58, 2.44, -0.68], "r²SCAN+rVV10": [24.72, 8.25, 5.11, 1.99], "optB88-vdW": [22.82, 6.34, 3.2, 0.09], "RPBE": [13.74, -2.73, -5.87, -8.98]}, "agreement": "The functionals disagree on the sign at 300 °C, where they differ by up to 10.98 eV, or 264% of its mean size.", "by_other_methods": {"about": "Enthalpy at 298 K, partly from measurement. The gases and the solid's free atoms are in each method, in Gaussians, with rev-vdW-DF2's vibrations. The atoms condense by their elements' measured enthalpies of sublimation (CRC Handbook, 2000), and a compound forms from its elements in rev-vdW-DF2. It has no spin–orbit coupling, whose lowering of a heavy atom would put deposition further downhill. No rate or simulation uses it. Against the tabulated enthalpies of 12 reductions of gaseous halides and oxides by H₂, the mean absolute error was 0.46 eV (20% of the mean size) in ωB97M-V, 0.55 (23%) in ωB97M(2) and 0.35 (15%) in CCSD(T). So ωB97M-V missed our pass mark (0.5 eV and 15%). On the 26 reactions by which the slabs' methods were checked, the mean absolute error was 0.72 eV (21% of the mean size) in ωB97M-V, 0.85 (25%) in ωB97M(2) and 0.32 (9.4%) in CCSD(T). On the 3 that burn ligands, the mean absolute error was 1.68 eV (2.7% of the mean size) in ωB97M-V, 1.68 (2.7%) in ωB97M(2) and 0.32 (2.1%) in CCSD(T) (on the 1 that gave a value). No scored case had Rh or Ir. The double hybrid ωB97M(2) can break down on Ni and Co complexes: it gives 4.0 eV for Ni(CO)4 → Ni + 4 CO, over twice CCSD(T)'s 1.9. No scored case had Co.", "enthalpy_at_25_°C_eV": {"ωB97M-V": 21.58, "ωB97M(2)": 24.77}}}, "doses": [{"dose": "CoCp2", "sum": "2 CoCp2(g) + 2 Al* + 6 C* → 2 CoAl(s) + 4 CCHCHCC* + 2 CCC* + 6 H2(g)", "steps": [{"step": "CoCp2(g) → CoCp2*", "times": "2", "rev-vdW-DF2": [-1.34, 0.0, 3.8, 3.7, 3.7], "r²SCAN+rVV10": [-1.46, 0.0, 3.8, 3.7, 3.7], "optB88-vdW": [-1.2, 0.0, 3.8, 3.7, 3.7], "RPBE": [0.12, 0.12, -3.1, -2.8, -2.6]}, {"step": "CoCp2* → Co(cyclo[CCHCHCHCH])(Cp)* + H*", "times": "2", "rev-vdW-DF2": [-1.8, 0.08, 12.8, 13.0, 13.0], "r²SCAN+rVV10": [-1.74, 0.14, 12.2, 12.4, 12.6], "optB88-vdW": [-1.78, 0.09, 12.7, 12.9, 13.0], "RPBE": [-1.45, 0.1, 12.6, 12.8, 12.9], "bonds_at_the_saddle": "C–H 1.48 Å", "log10_prefactor": 13.7}, {"step": "Co(cyclo[CCHCHCHCH])(Cp)* → Co(Cp)* + cyclo[CCHCHCHCH]*", "times": "2", "rev-vdW-DF2": [0.49, 0.9, 4.0, 5.6, 6.8], "r²SCAN+rVV10": [0.59, 0.95, 3.4, 5.2, 6.4], "optB88-vdW": [0.41, 0.83, 4.7, 6.3, 7.3], "RPBE": [0.37, 0.97, 3.2, 5.0, 6.2], "bonds_at_the_saddle": "Co–C 2.82 Å", "log10_prefactor": 13.5}, {"step": "Co(Cp)* → Co(cyclo[CCHCHCHCH])* + H*", "times": "2", "rev-vdW-DF2": [0.32, 1.04, 2.7, 4.3, 5.5], "r²SCAN+rVV10": [0.18, 1.01, 3.0, 4.6, 5.7], "optB88-vdW": [0.46, 1.2, 0.9, 2.9, 4.3], "RPBE": [0.63, 1.37, -0.8, 1.5, 3.0], "bonds_at_the_saddle": "C–H 1.55 Å", "log10_prefactor": 13.5}, {"step": "Co(cyclo[CCHCHCHCH])* → Co* + cyclo[CCHCHCHCH]*", "times": "2", "rev-vdW-DF2": [0.59, 0.78, 5.4, 6.8, 7.7], "r²SCAN+rVV10": [1.8, 3.8, 5.2], "optB88-vdW": [0.52, 0.71, 6.2, 7.4, 8.3], "RPBE": [0.69, 0.83, 4.8, 6.3, 7.4], "bonds_at_the_saddle": "Co–C 2.81 Å", "log10_prefactor": 13.6}, {"step": "cyclo[CCHCHCHCH]* → cyclo[CCCHCHCH]* + H*", "times": "4", "rev-vdW-DF2": [-0.44, 0.43, 9.9, 10.5, 10.9], "r²SCAN+rVV10": [-0.65, 0.28, 11.4, 11.8, 12.0], "optB88-vdW": [-0.42, 0.46, 9.5, 10.2, 10.7], "RPBE": [-0.54, 0.31, 11.1, 11.5, 11.8], "bonds_at_the_saddle": "C–H 1.50 Å", "log10_prefactor": 14.3}, {"step": "cyclo[CCCHCHCH]* → CCHCHCHC*", "times": "4", "rev-vdW-DF2": [-1.17, 0.49, 8.0, 8.8, 9.5], "r²SCAN+rVV10": [-1.2, 0.56, 7.2, 8.2, 8.9], "optB88-vdW": [0.48, 8.1, 8.9, 9.5], "RPBE": [-1.21, 0.55, 7.4, 8.3, 9.0], "bonds_at_the_saddle": "C–C 2.10 Å", "log10_prefactor": 13.2}, {"step": "CCHCHCHC* → CCHCHCC* + H*", "times": "4", "rev-vdW-DF2": [0.36, 1.83, -4.7, -1.6, 0.6], "r²SCAN+rVV10": [0.25, 1.78, -4.2, -1.1, 1.0], "optB88-vdW": [0.44, 1.93, -5.7, -2.4, -0.1], "RPBE": [0.56, 2.08, -7.3, -3.7, -1.2], "bonds_at_the_saddle": "C–H 1.55 Å", "log10_prefactor": 14.5}, {"step": "2 C* → C2*", "times": "2", "rev-vdW-DF2": [0.5, 1.68, -4.3, -1.2, 1.0], "r²SCAN+rVV10": [0.77, 1.94, -7.0, -3.5, -1.0], "optB88-vdW": [0.38, 1.67, -4.2, -1.1, 1.1], "RPBE": [0.2, 1.73, -4.9, -1.7, 0.6], "bonds_at_the_saddle": "C–C 2.00 Å", "log10_prefactor": 13.6}, {"step": "C2* + C* → CCC*", "times": "2", "rev-vdW-DF2": [0.07, 1.26, -0.4, 1.9, 3.5], "r²SCAN+rVV10": [0.11, 1.25, -0.3, 2.0, 3.6], "optB88-vdW": [0.14, 1.34, -1.2, 1.3, 3.0], "RPBE": [-0.18, 1.23, -0.1, 2.1, 3.7], "bonds_at_the_saddle": "C–C 1.86 Å", "log10_prefactor": 13.0}, {"step": "2 H* → H2*, with no saddle by assumption", "times": "6", "note": "Many starts of H2* fell apart as they relaxed on the learned potential PET-MAD, so the simulation lets it split and rejoin with no saddle, beside any path that has one. DFT didn't test that.", "reaction_energy_eV": {"rev-vdW-DF2": 1.43, "r²SCAN+rVV10": 1.67, "optB88-vdW": 1.3, "RPBE": 1.2}}, {"step": "H2* → H2(g)", "times": "6", "rev-vdW-DF2": [0.04, 0.04, 11.6, 11.5, 11.4], "r²SCAN+rVV10": [0.04, 0.04, 11.7, 11.6, 11.5], "optB88-vdW": [0.05, 0.05, 11.5, 11.4, 11.3], "RPBE": [0.0, 0.0, 12.1, 11.9, 11.8], "log10_prefactor": 11.9}, {"step": "Co* → Co(s)", "times": "2", "note": "r²SCAN+rVV10's energy is left out, since the adatom's borrowed change with spin wouldn't cancel against the solid's own. That functional's simulation still uses it.", "reaction_energy_eV": {"rev-vdW-DF2": -0.96, "optB88-vdW": -0.91, "RPBE": -0.7}}, {"step": "2/5 Co(s) + Al* → 1/5 Co2Al5(s)", "times": "5", "reaction_energy_eV": {"rev-vdW-DF2": -0.08, "r²SCAN+rVV10": -0.03, "optB88-vdW": -0.06, "RPBE": -0.26}}, {"step": "1/3 Co2Al5(s) → 2/3 CoAl(s) + Al*", "times": "3", "reaction_energy_eV": {"rev-vdW-DF2": -0.29, "r²SCAN+rVV10": -0.3, "optB88-vdW": -0.31, "RPBE": -0.08}}]}, {"dose": "Al(N(CH3)2)3", "sum": "10/3 Co2Al5(s) + 5/2 [Al(N(CH3)2)3]2(g) → 20/3 CoAl(s) + 15 Al(N(CH3)2)*", "steps": [{"step": "[Al(N(CH3)2)3]2(g) → 2 Al(N(CH3)2)3*", "times": "5/2", "rev-vdW-DF2": [-3.2, 0.0, 4.7, 4.6, 4.3], "r²SCAN+rVV10": [-3.2, 0.0, 4.7, 4.6, 4.5], "optB88-vdW": [-3.31, 0.0, 4.7, 4.6, 4.5], "RPBE": [-0.5, 0.0, -2.1, -4.4, -5.9]}, {"step": "Al(N(CH3)2)3* → Al(N(CH3)2)2* + N(CH3)2*", "times": "5", "rev-vdW-DF2": [-0.09, 0.47, 7.0, 7.8, 8.5], "r²SCAN+rVV10": [-0.2, 0.21, 9.7, 10.1, 10.4], "optB88-vdW": [0.05, 0.6, 5.6, 6.7, 7.5], "RPBE": [0.04, 0.65, 5.1, 6.3, 7.1], "bonds_at_the_saddle": "Al–N 2.27 Å", "log10_prefactor": 12.0}, {"step": "Al(N(CH3)2)2* → Al(N(CH3)2)* + N(CH3)2*", "times": "5", "rev-vdW-DF2": [0.07, 0.61, 7.5, 8.6, 9.3], "r²SCAN+rVV10": [-0.19, 0.44, 9.3, 10.0, 10.6], "optB88-vdW": [0.17, 0.65, 7.0, 8.2, 9.0], "RPBE": [-0.06, 0.51, 8.6, 9.5, 10.1], "bonds_at_the_saddle": "Al–N 2.43 Å", "log10_prefactor": 13.9}, {"step": "1/3 Co2Al5(s) → 2/3 CoAl(s) + Al*", "times": "10", "values": "as above"}, {"step": "Al* + N(CH3)2* → Al(N(CH3)2)*", "times": "10", "rev-vdW-DF2": [-0.64, 0.53, 7.4, 8.4, 9.1], "r²SCAN+rVV10": [-0.63, 0.6, 6.6, 7.8, 8.6], "optB88-vdW": [-0.7, 0.51, 7.7, 8.6, 9.3], "RPBE": [-1.32, 0.46, 8.1, 9.0, 9.6], "bonds_at_the_saddle": "Al–N 2.45 Å", "log10_prefactor": 13.1}]}, {"dose": "H2", "sum": "26/3 CoAl(s) + 15 Al(N(CH3)2)* + 4 CCHCHCC* + 2 CCC* + 17/2 H2(g) → 13/3 Co2Al5(s) + 2 Al* + 15 CH3NCH2(g) + 10 C2H4(g) + 6 C*", "steps": [{"step": "CCHCHCC* → CHCC* + CHC*", "times": "4", "rev-vdW-DF2": [1.02, 1.66, -4.3, -1.4, 0.7], "r²SCAN+rVV10": [0.87, 1.53, -3.0, -0.3, 1.7], "optB88-vdW": [1.03, 1.71, -5.0, -1.9, 0.3], "RPBE": [1.35, 1.89, -6.9, -3.5, -1.1], "bonds_at_the_saddle": "C–C 2.17 Å", "log10_prefactor": 13.2}, {"step": "Al(N(CH3)2)* → Al* + N(CH3)2*", "times": "15", "rev-vdW-DF2": [0.64, 1.17, -0.7, 1.4, 2.9], "r²SCAN+rVV10": [0.63, 1.23, -1.3, 0.9, 2.5], "optB88-vdW": [0.7, 1.21, -1.1, 1.1, 2.6], "RPBE": [1.32, 1.79, -7.2, -4.0, -1.7], "bonds_at_the_saddle": "Al–N 2.45 Å", "log10_prefactor": 11.7}, {"step": "N(CH3)2* → CH3NCH2* + H*", "times": "15", "rev-vdW-DF2": [-0.84, 0.3, 11.0, 11.4, 11.7], "r²SCAN+rVV10": [-1.0, 0.29, 11.1, 11.5, 11.8], "optB88-vdW": [-0.68, 0.38, 10.1, 10.7, 11.1], "RPBE": [-0.7, 0.38, 10.2, 10.7, 11.1], "bonds_at_the_saddle": "C–H 1.48 Å", "log10_prefactor": 14.1}, {"step": "CH3NCH2* → CH3NCH2(g)", "times": "15", "rev-vdW-DF2": [2.0, 2.0, -3.0, 0.7, 3.3], "r²SCAN+rVV10": [2.35, 2.35, -6.7, -2.4, 0.6], "optB88-vdW": [1.88, 1.88, -1.7, 1.8, 4.2], "RPBE": [0.94, 0.94, 8.4, 10.0, 11.2], "log10_prefactor": 18.3}, {"step": "CHCC* → CCC* + H*", "times": "4", "rev-vdW-DF2": [-0.13, 0.68, 7.2, 8.2, 9.0], "r²SCAN+rVV10": [-0.19, 0.71, 6.8, 7.9, 8.7], "optB88-vdW": [-0.05, 0.75, 6.4, 7.6, 8.5], "RPBE": [-0.15, 0.69, 7.1, 8.1, 8.9], "bonds_at_the_saddle": "C–H 1.68 Å", "log10_prefactor": 14.2}, {"step": "CCC* → C2* + C*", "times": "6", "rev-vdW-DF2": [-0.07, 1.19, 0.1, 2.3, 3.8], "r²SCAN+rVV10": [-0.11, 1.14, 0.7, 2.8, 4.3], "optB88-vdW": [-0.14, 1.2, 0.0, 2.2, 3.8], "RPBE": [0.18, 1.41, -2.2, 0.4, 2.2], "bonds_at_the_saddle": "C–C 1.86 Å", "log10_prefactor": 12.8}, {"step": "H2(g) → H2*", "times": "17/2", "rev-vdW-DF2": [-0.04, 0.0, 5.8, 5.7, 5.7], "r²SCAN+rVV10": [-0.04, 0.0, 5.8, 5.7, 5.7], "optB88-vdW": [-0.05, 0.0, 5.8, 5.7, 5.7], "RPBE": [0.0, 0.0, 5.8, 5.7, 5.7]}, {"step": "2/3 CoAl(s) + Al* → 1/3 Co2Al5(s)", "times": "13", "reaction_energy_eV": {"rev-vdW-DF2": 0.29, "r²SCAN+rVV10": 0.3, "optB88-vdW": 0.31, "RPBE": 0.08}}, {"step": "H2* → 2 H*, with no saddle by assumption", "times": "17/2", "note": "Many starts of H2* fell apart as they relaxed on the learned potential PET-MAD, so the simulation lets it split and rejoin with no saddle, beside any path that has one. DFT didn't test that.", "reaction_energy_eV": {"rev-vdW-DF2": -1.43, "r²SCAN+rVV10": -1.67, "optB88-vdW": -1.3, "RPBE": -1.2}}, {"step": "C2* + H* → CHC*", "times": "6", "rev-vdW-DF2": [-0.28, 1.02, 2.3, 4.2, 5.5], "r²SCAN+rVV10": [-0.32, 1.02, 2.3, 4.2, 5.5], "optB88-vdW": [-0.27, 1.06, 1.8, 3.8, 5.2], "RPBE": [-0.35, 0.99, 2.5, 4.4, 5.7], "bonds_at_the_saddle": "C–H 1.62 Å", "log10_prefactor": 13.1}, {"step": "CHC* + H* → CH2C*", "times": "10", "rev-vdW-DF2": [0.02, 0.92, 3.8, 5.5, 6.7], "r²SCAN+rVV10": [0.06, 0.96, 3.3, 5.1, 6.4], "optB88-vdW": [0.0, 0.95, 3.4, 5.2, 6.5], "RPBE": [-0.16, 0.81, 4.9, 6.4, 7.5], "bonds_at_the_saddle": "C–H 1.48 Å", "log10_prefactor": 13.6}, {"step": "CH2C* + H* → CH2CH*", "times": "10", "rev-vdW-DF2": [0.51, 0.88, 3.4, 5.1, 6.2], "r²SCAN+rVV10": [0.62, 1.01, 2.1, 4.0, 5.3], "optB88-vdW": [0.47, 0.86, 3.6, 5.2, 6.4], "RPBE": [0.46, 0.91, 3.1, 4.8, 6.0], "bonds_at_the_saddle": "C–H 1.58 Å", "log10_prefactor": 12.8}, {"step": "CH2CH* + H* → C2H4*", "times": "10", "rev-vdW-DF2": [0.2, 0.5, 7.4, 8.4, 9.1], "r²SCAN+rVV10": [0.22, 0.52, 7.3, 8.3, 9.0], "optB88-vdW": [0.18, 0.52, 7.3, 8.3, 9.0], "RPBE": [0.16, 0.51, 7.4, 8.3, 9.0], "bonds_at_the_saddle": "C–H 1.70 Å", "log10_prefactor": 12.8}, {"step": "C2H4* → C2H4(g)", "times": "10", "rev-vdW-DF2": [1.4, 1.4, 2.4, 5.0, 6.7], "r²SCAN+rVV10": [1.69, 1.69, -0.7, 2.4, 4.5], "optB88-vdW": [1.25, 1.25, 4.0, 6.3, 7.8], "RPBE": [0.61, 0.61, 10.8, 11.9, 12.6], "log10_prefactor": 17.2}]}]}, "competing_reactions": {"fastest_steps_of_each_reactant_and_ligand": {"CoCp2*": [{"step": "CoCp2* → Co(cyclo[CCHCHCHCH])(Cp)* + H*", "values": "as above"}, {"step": "CoCp2* → CoCp2(g)", "rev-vdW-DF2": [1.34, 1.34, 4.3, 6.8, 8.5], "r²SCAN+rVV10": [1.46, 1.46, 3.1, 5.8, 7.6], "optB88-vdW": [1.2, 1.2, 5.8, 8.0, 9.6], "RPBE": [-0.12, 0.0, 13.0, 13.1, 13.1], "log10_prefactor": 18.6}, {"step": "CoCp2* → Co(Cp)* + (Cp)*", "note": "Its top is the highest of several saddles.", "rev-vdW-DF2": [-1.5, 0.89, 2.9, 4.6, 5.7], "r²SCAN+rVV10": [-1.45, 0.97, 2.1, 3.9, 5.2], "optB88-vdW": [-1.52, 0.9, 2.9, 4.5, 5.7], "RPBE": [-1.29, 0.89, 3.0, 4.6, 5.8], "bonds_at_the_saddle": "Co–C 2.02 Å", "log10_prefactor": 12.4}], "Al(N(CH3)2)3*": [{"step": "Al(N(CH3)2)3* → Al(N(CH3)2)2* + N(CH3)2*", "values": "as above"}, {"step": "Al(N(CH3)2)3* → Al(N(CH3)2)3(g)", "rev-vdW-DF2": [2.55, 2.55, -7.6, -3.0, 0.2], "r²SCAN+rVV10": [2.65, 2.65, -8.7, -3.9, -0.6], "optB88-vdW": [2.67, 2.67, -8.9, -4.0, -0.7], "RPBE": [0.68, 0.68, 12.3, 13.1, 13.1], "log10_prefactor": 19.4}], "H2*": [{"step": "H2* → H2(g)", "values": "as above"}, {"step": "H2* → 2 H*", "rev-vdW-DF2": [-1.43, 0.07, 10.5, 10.5, 10.6], "r²SCAN+rVV10": [-1.67, 0.01, 11.1, 11.1, 11.1], "optB88-vdW": [-1.3, 0.08, 10.3, 10.4, 10.5], "RPBE": [-1.2, 0.15, 9.6, 9.8, 10.0], "bonds_at_the_saddle": "H–H 0.76 Å", "log10_prefactor": 11.1}], "(Cp)*": [{"step": "(Cp)* → cyclo[CCHCHCHCH]* + H*", "rev-vdW-DF2": [0.2, 0.78, 6.6, 7.9, 8.8], "r²SCAN+rVV10": [0.3, 0.87, 5.7, 7.1, 8.1], "optB88-vdW": [0.15, 0.74, 7.0, 8.2, 9.1], "RPBE": [0.2, 0.66, 7.9, 8.9, 9.7], "bonds_at_the_saddle": "C–H 1.69 Å", "log10_prefactor": 14.7}], "N(CH3)2*": [{"step": "N(CH3)2* → CH3NCH2* + H*", "values": "as above"}]}, "the_precursor_alone": {"about": "One dose and purge of the precursor on the clean face at 400 °C, in rev-vdW-DF2's simulation.", "gases_given_off_less_taken_up_per_nm2": {"H2(g)": 6.6, "CoCp2(g)": -2.2}, "left_on_each_nm2": {"CCHCHCC*": 4.3, "Co*": 0.29, "CCC*": 0.073}, "one_of_its_routes": "CoCp2(g) → Co(s) + 2 CCHCHCC* + 3 H2(g)", "steps": [{"step": "CoCp2(g) → CoCp2*", "values": "as above"}, {"step": "CoCp2* → Co(cyclo[CCHCHCHCH])(Cp)* + H*", "values": "as above"}, {"step": "Co(cyclo[CCHCHCHCH])(Cp)* → Co(Cp)* + cyclo[CCHCHCHCH]*", "values": "as above"}, {"step": "Co(Cp)* → Co(cyclo[CCHCHCHCH])* + H*", "values": "as above"}, {"step": "Co(cyclo[CCHCHCHCH])* → Co* + cyclo[CCHCHCHCH]*", "values": "as above"}, {"step": "cyclo[CCHCHCHCH]* → cyclo[CCCHCHCH]* + H*", "times": "2", "values": "as above"}, {"step": "cyclo[CCCHCHCH]* → CCHCHCHC*", "times": "2", "values": "as above"}, {"step": "CCHCHCHC* → CCHCHCC* + H*", "times": "2", "values": "as above"}, {"step": "2 H* → H2*, with no saddle by assumption", "times": "3", "values": "as above"}, {"step": "H2* → H2(g)", "times": "3", "values": "as above"}, {"step": "Co* → Co(s)", "values": "as above"}]}, "by_thermodynamics": {"about": "Each reactant's most favourable overall reaction by itself or with the film, whatever its rate, among the calculated solids and this network's gases, by rev-vdW-DF2's free energy at 300 °C.", "CoCp2": {"reaction": "CoCp2(g) → Co(s) + 15/2 C(s) + 5/2 CH4(g)", "electronic energy, and free energy at 200, 300 and 400 °C with each gas at 1 bar, in eV": {"rev-vdW-DF2": [-4.98, -5.65, -5.78, -5.89], "r²SCAN+rVV10": [-5.1, -5.76, -5.89, -6.0], "optB88-vdW": [-5.12, -5.78, -5.91, -6.03], "RPBE": [-3.95, -4.61, -4.74, -4.86]}, "agreement": "The functionals agree on the sign at 300 °C, where they differ by up to 1.17 eV, or 21% of its mean size."}, "Al(N(CH3)2)3": {"reaction": "4 CoAl(s) + [Al(N(CH3)2)3]2(g) → 6 AlN(s) + 4 Co(s) + 3 C(s) + 9 CH4(g)", "electronic energy, and free energy at 200, 300 and 400 °C with each gas at 1 bar, in eV": {"rev-vdW-DF2": [-13.83, -19.33, -20.3, -21.26], "r²SCAN+rVV10": [-15.72, -21.23, -22.2, -23.15], "optB88-vdW": [-14.72, -20.23, -21.2, -22.15], "RPBE": [-13.42, -18.93, -19.9, -20.85]}, "agreement": "The functionals agree on the sign at 300 °C, where they differ by up to 2.30 eV, or 11% of its mean size."}, "H2": "none"}, "decomposition_in_the_gas": {"method": "Single points in Gaussian bases in our DFT code, on PBE0-D3(BJ) structures, for the single steps that a search with the learned potential OrbMol-v2 found likeliest. Saddles have transition-state theory's rates, and bonds that break without one a ceiling, from rejoining at every collision. The rates are for 10 Pa of the vapour in 100 Pa of N2, and are forward ones alone, so less is lost where the products rejoin. Surfaces, chains and routes of several steps aren't counted, and can be far faster. Against 5 measured rates of silanes' and aluminium alkyls' eliminations at high pressure, the rates were off by a mean factor of 18.1 in ωB97M-V, 19.8 in PBE0-D3(BJ) and 86.0 in r²SCAN-D4. As free-energy barriers, in ωB97M-V, 8 differences between them of over 0.2 eV (0.68 on average) were 29% off, and 100% had the right sign. So ωB97M-V missed our pass mark (tenfold, with differences under 50% off and 85% right in sign). No transition metal's rate was checked, nor the slowing at low pressure. These rates aren't in the simulation.", "CoCp2": {"fastest_at_400_°C": "CoCp2 → CoCp + Cp", "doubts": ["Some of these results are doubtful; see the notes after them."], "log10 of a ceiling on the calculated channels' forward rate per second at 200, 300 and 400 °C": {"ωB97M-V": [-18.3, -11.6, -6.9], "PBE0-D3(BJ)": [-18.1, -11.4, -6.7], "r²SCAN-D4": [-22.8, -15.3, -10.0], "ωB97M(2)": [-30.3, -21.5, -15.3], "CCSD(T)": [-26.1, -18.1, -12.4]}, "notes_on_the_results": {"doubts": ["ωB97M-V's energy of CoCp2 → CoCp + Cp is 71 kJ/mol below CCSD(T)'s 435 (both electronic), so the main value is unsure.", "The energy of CoCp2 → CoCp + Cp by ωB97M(2) lies 68 kJ/mol outside the other functionals' 361 to 404 (all electronic). Either side may be wrong."]}}, "Al(N(CH3)2)3": {"fastest_at_400_°C": "Al(N(CH3)2)3 → AlH(N(CH3)2)2 + CH3NCH2", "doubts": ["These are the rates of the route through single Al(N(CH3)2)3 alone, and neither the vapour's rate nor a ceiling on it: at 300 °C it's mostly oligomers, which may decompose far faster by themselves.", "Some of these results are doubtful; see the notes after them."], "log10 of the calculated channels' forward rate per second at 200, 300 and 400 °C": {"ωB97M-V": [-10.5, -5.0, -1.2], "PBE0-D3(BJ)": [-9.6, -4.3, -0.5], "r²SCAN-D4": [-8.3, -3.2, 0.4], "ωB97M(2)": [-10.5, -5.0, -1.2], "CCSD(T)": [-10.8, -5.3, -1.4]}, "notes_on_the_results": {"doubts": ["The splitting of Al2(N(CH3)2)6 isn't counted as decomposition. In ωB97M-V, under 0.1% of the formula units in 10 Pa are single Al(N(CH3)2)3 at 100 °C, and 16.8% at 400 °C. The total lacks their reactions with each other, and the oligomers' own channels."]}}, "H2": {"fastest_at_400_°C": "H2 → 2 H", "log10 of a ceiling on the calculated channels' forward rate per second at 200, 300 and 400 °C": {"ωB97M-V": [-39.8, -31.6, -25.8], "PBE0-D3(BJ)": [-38.0, -30.1, -24.5], "r²SCAN-D4": [-39.4, -31.3, -25.6], "ωB97M(2)": [-39.8, -31.6, -25.8], "CCSD(T)": [-40.2, -31.9, -26.1]}}}}, "simulated_growth": {"about": "Simulated every 25 °C. Growth is the metal's atoms a nm² in the last cycle, and counts from 0.15. It's unlimited, as in chemical vapour deposition, if it's over 30 or if a dose of the precursor by itself still deposits over a quarter as much after 200 to 1,900 s of it, on the shared steps, which lack any traps or routes that this cycle's add. That deposit may then still be changing, by tenfold or more. What one reactant deposits otherwise is named at about that share, and etching is a net loss of the metal. Such rates assume an endless supply of gas. Self-limited growth needn't be saturated, since the cycle may clear the residues that stop a reactant by itself. A window is where growth is self-limited, the metal's share of the deposit is within 9 at.% of the film's, the precursor doesn't go on depositing with its residues, and no foreign solid is named. One is named only if it's favoured at the end of every dose (in unlimited growth, of the precursor's), among the elements and the incomplete set of compounds, nearly all binary, that were calculated. The face also has to hold over one atom a nm² of each of its foreign elements, even if only in whole ligands, so a solid may be favoured within a window too. Of several, the one that gains most for each of its atoms is named, though another may be more stable. Where the cycles swing, and no solid passes that test in all of them, one that passes it in over half of them is named. All four functionals put every checked deposition from a halide, a carbonyl or RuO4 too far uphill, by about half of its enthalpy's mean size, so a lack of growth, or etching, may be false even where they agree.", "doubt": "The precursor's carbon has no sink in the model's main runs, so any that stays shuts the face, and limits the growth by assumption. A lack of deposition by the precursor alone, or a window's upper end, is therefore no sign that it's stable. In the other limit, if its carbon can also become graphite with no barrier, which may be too easy, the precursor alone first goes on depositing at 325 °C in rev-vdW-DF2. Only bare C atoms and chains become graphite, so any other fragments can jam the face, and delay that by over 100 K. In rev-vdW-DF2 at 375 °C a dose converts or removes nearly all of the main solid in the one layer within reach, so with a deeper reach it might go on.", "rev-vdW-DF2": {"outcomes": {"50 to 275 °C": "no growth of CoAl, with solid AlN favoured", "300 °C": "the cycles deposit an excess of the co-reactant's metal, with solid C favoured", "325 °C": "the cycles deposit an excess of the co-reactant's metal, with solid Al4C3 favoured", "350 °C": "self-limited growth, off the film's composition, with solid C favoured", "375 °C": "self-limited growth, off the film's composition, with solid C favoured; a dose converts or removes nearly all of the main solid within reach, so the amounts may depend on that assumed depth", "400 to 450 °C": "self-limited growth, off the film's composition, with solid C favoured", "475 to 500 °C": "self-limited growth, off the film's composition", "525 °C": "self-limited growth", "550 to 575 °C": "self-limited growth, off the film's composition", "600 to 650 °C": "self-limited growth"}, "°C": [100, 150, 200, 250, 300, 350, 400], "Co in a cycle": [0, 0, 0, 0, 0.013, 0.6, 0.89], "Al in a cycle": [0, 0, 0, 0, 1.5, 1.6, 2.0], "Co from the precursor alone, with no sink for its carbon": [0.016, 0, 0, 0, 0, 0, 0], "Co from the precursor alone, if its residues can form solids, and its carbon graphite, with no barrier": [0.016, 0, 0, 0, 0.027, 1.4, 2.4], "still_changing_in_the_last_cycle": "125 °C", "C left in broken ligands by its first dose": [10, 20, 22, 22, 22, 22, 22], "at_275_°C_where_the_cycles_give_no_growth": {"left_on_each_nm2": {"Al(N(CH3)2)*": 4.5, "CCHCHCHC*": 4.3, "H*": 0.14}, "most_limiting_step": "CCHCHCC* → CHCC* + CHC*, in the dose and purge of Al(N(CH3)2)3. Its barrier on the bare face is 1.66 eV. Made ten times faster both ways, it raises the growth a few cycles later from 0.00012 to 0.00058, the most of 38 tried that pile up no residue. Over the last 20 of 200 more cycles the mean growth is 0.00085 with that haste, and 0.00012 without."}}, "r²SCAN+rVV10": {"outcomes": {"50 to 250 °C": "no growth of CoAl, with solid AlN favoured", "300 to 350 °C": "self-limited growth, off the film's composition, with solid Al4C3 favoured", "375 to 475 °C": "self-limited growth, off the film's composition", "500 to 575 °C": "self-limited growth, off the film's composition; a dose converts or removes nearly all of the main solid within reach, so the amounts may depend on that assumed depth", "600 to 650 °C": "self-limited growth, off the film's composition"}, "°C": [100, 150, 200, 250, 300, 350, 400], "Co in a cycle": [0, 0, 0, 0, 0.27, 0.96, 1.9], "Al in a cycle": [0, 0, 0, 0, 1.6, 1.7, 0.24], "Co from the precursor alone, with no sink for its carbon": [0, 0, 0, 0, 0, 0], "Co from the precursor alone, if its residues can form solids, and its carbon graphite, with no barrier": [0, 0, 0.61, 2.8, 26], "where_the_layer_swings_from_cycle_to_cycle_so_that_the_last_ones'_mean_is_given": "475 °C", "C left in broken ligands by its first dose": [9.6, 20, 22, 22, 22, 22], "at_250_°C_where_the_cycles_give_no_growth": {"left_on_each_nm2": {"Al*": 12, "Al(N(CH3)2)*": 4.3, "CCHCHCHC*": 4.3, "H*": 4.2}, "most_limiting_step": "CCHCHCC* → CHCC* + CHC*, in the dose and purge of H2. Its barrier on the bare face is 1.53 eV. Made ten times faster both ways, it raises the growth a few cycles later from 0.00019 to 0.0055, the most of 38 tried that pile up no residue. Over the last 20 of 200 more cycles the mean growth is 0.008 with that haste, and 0.00033 without."}}, "optB88-vdW": {"outcomes": {"50 to 325 °C": "no growth of CoAl, with solid AlN favoured", "350 °C": "the cycles deposit an excess of the co-reactant's metal, with solid Al4C3 favoured", "375 °C": "self-limited growth, off the film's composition, with solid Al4C3 favoured; a dose converts or removes nearly all of the main solid within reach, so the amounts may depend on that assumed depth", "400 to 450 °C": "self-limited growth, off the film's composition, with solid C favoured", "475 °C": "self-limited growth, off the film's composition", "500 to 650 °C": "self-limited growth"}, "°C": [100, 150, 200, 250, 300, 350, 400], "Co in a cycle": [0, 0, 0, 0, 0, 0.091, 0.58], "Al in a cycle": [0.0092, 0, 0, 0, 0, 1.5, 1.5], "Co from the precursor alone, with no sink for its carbon": [0.011, 0, 0, 0, 0, 0, 0], "Co from the precursor alone, if its residues can form solids, and its carbon graphite, with no barrier": [0.011, 0, 0, 0, 0, 0.26, 2.2], "still_changing_in_the_last_cycle": "125 and 325 °C", "C left in broken ligands by its first dose": [9.6, 19, 22, 22, 22, 22, 22], "at_325_°C_where_the_cycles_give_no_growth": {"left_on_each_nm2": {"Al*": 14, "Al(N(CH3)2)*": 4.2, "CCHCHCHC*": 4.0, "CCHCHCC*": 0.37}, "most_limiting_step": "CCHCHCC* → CHCC* + CHC*, in the dose and purge of Al(N(CH3)2)3. Its barrier on the bare face is 1.71 eV. Made ten times faster both ways, it raises the growth a few cycles later from 0.001 to 0.079, the most of 31 tried that pile up no residue. Over the last 20 of 200 more cycles the mean growth is 0.078 with that haste, and 0.001 without."}}, "RPBE": {"outcomes": {"50 to 325 °C": "no growth of CoAl, with solid AlN favoured", "350 to 400 °C": "no growth of CoAl", "425 °C": "no growth of CoAl; a dose converts or removes nearly all of the main solid within reach, so the amounts may depend on that assumed depth", "450 to 650 °C": "no growth of CoAl"}, "°C": [100, 150, 200, 250, 300, 350, 400], "Co in a cycle": [0, 0, 0, 0, 0.0056, 0.0083, 0.025], "Al in a cycle": [0, 0, 0, 0, 0.0056, 0.009, 0.19], "Co from the precursor alone, with no sink for its carbon": [0, 0, 0, 0, 0, 0, 0], "Co from the precursor alone, if its residues can form solids, and its carbon graphite, with no barrier": [0, 0, 0, 0, 0, 0, 0.017], "still_changing_in_the_last_cycle": "375 to 475 °C", "C left in broken ligands by its first dose": [0.013, 0.024, 0.058, 0.11, 0.15, 0.2, 0.27], "at_400_°C_where_the_cycles_give_no_growth": {"left_on_each_nm2": {"Al(N(CH3)2)*": 0.44}, "most_limiting_step": "CoCp2* → Co(cyclo[CCHCHCHCH])(Cp)* + H*, in the dose and purge of CoCp2. Its barrier on the bare face is 0.10 eV. Made ten times faster both ways, it raises the growth a few cycles later from 0.025 to 0.056, the most of 39 tried that pile up no residue. Over the last 20 of 200 more cycles the mean growth is 0.056 with that haste, and 0.026 without."}}, "rev-vdW-DF2, if every adsorbate crowds every other": {"50 to 75 °C": "no growth of CoAl", "100 °C": "no growth of CoAl, with solid C favoured", "125 to 200 °C": "no growth of CoAl", "225 to 350 °C": "no growth of CoAl, with solid C favoured", "375 to 450 °C": "self-limited growth, off the film's composition, with solid C favoured", "475 to 650 °C": "self-limited growth, off the film's composition"}}, "one_simulated_cycle": {"about": "Cycle 85 of rev-vdW-DF2's simulation at 375 °C, on each nm². Only the largest amounts are given.", "doses": [{"dose": "CoCp2", "gases_given_off_less_taken_up": {"H2(g)": 2.5, "CoCp2(g)": -0.85}, "left_after_its_purge": {"Al*": 13, "CCHCHCC*": 2.3, "CCC*": 1.4, "CCHCC*": 1.1}, "change_in_solids": {"CoAl(s)": 1.4, "Co2Al5(s)": -0.27}}, {"dose": "Al(N(CH3)2)3", "gases_given_off_less_taken_up": {"CH3NCH2(g)": 0.79, "[Al(N(CH3)2)3]2(g)": -0.7, "H2(g)": 0.42, "Al(N(CH3)2)3(g)": -0.35}, "left_after_its_purge": {"Al*": 13, "Al(N(CH3)2)*": 4.5, "CCHCHCC*": 2.3, "CCC*": 1.4, "CCHCC*": 1.1}, "change_in_solids": {"CoAl(s)": 1.8, "Co2Al5(s)": -0.86}}, {"dose": "H2", "gases_given_off_less_taken_up": {"HCN(g)": 3.2, "C2H4(g)": 3.1, "H2(g)": -2.9, "CH4(g)": 1.5, "CH3CHCH2(g)": 1.4, "CH3NCH2(g)": 1.3, "HN(CH3)2(g)": 0.015}, "left_after_its_purge": {"Al*": 13, "C*": 1.2, "CCHCC*": 1.0, "CCC*": 0.97, "CCHCHCC*": 0.55, "C2*": 0.16}, "change_in_solids": {"CoAl(s)": -2.9, "Co2Al5(s)": 1.4}}]}, "simulated_window_up_to_400_°C": {"rev-vdW-DF2": "none", "r²SCAN+rVV10": "none", "optB88-vdW": "none", "RPBE": "none", "agreement": "No functional has one.", "rev-vdW-DF2, if every adsorbate crowds every other": "none", "self-limited growth, without the window's other conditions": {"rev-vdW-DF2": "350 to 400 °C", "r²SCAN+rVV10": "300 to 400 °C", "optB88-vdW": "375 to 400 °C", "RPBE": "none"}}}